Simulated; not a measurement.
{"formula": "HfVPd14", "space_group": "P4/mmm", "property": "orbital make-up of the electronic states", "method": {"name": "r²SCAN, with Löwdin's projections of the states", "program": "our DFT code", "known_error": "In our tests on 61 crystals, our DFT code and VASP agreed within 0.05 eV on a centre and 1 point on a share nine times in ten, but another choice of orbitals often changes a share by 10 to 60% of itself, and typically moves a centre by 0.1 eV, or by 0.3 for an early metal's d and 0.7 for a metal's p."}, "notes": ["Our DFT code projects the states on free atoms' orbitals, made orthogonal by Löwdin's method, and our own script averages over energy, so counts and shares are approximate.", "A shell's centre is the mean energy of the middle 80% of its filled states, over all its element's atoms, and its marks are the means around their 10% and 90% points. Its count includes its share of the bonds, so a formally empty shell has one too.", "Energies are from the Fermi level, and states are counted down to −12 eV, or −17 for Hf 5d and V 3d. A shell may have gaps between its marks, so its centre is a mean and needn't be a level. Weight in a distant band can pull a mark far out, and the centre too.", "Densities of states are of both spins, and are converged to about 5%, except beside narrow peaks and in dips. Those at the Fermi level are averaged over about 0.1 eV, so beside a steep edge they take in its tail.", "The rest of the states lies in shells that aren't named, such as most elements' outer s, or in no orbital, as between the atoms. Most metals' empty p shells aren't projected on, so their neighbours' counts and shares take in part of that weight.", "These states are calculated without spin–orbit coupling, which would split Hf 5d.", "The remaining notes are on the crystal's structure and ground state.", "r²SCAN can give a metal moments that are too large, or that the real one lacks, and can choose the wrong order."], "structure": {"cell": {"a": 5.54, "c": 7.86}, "sites": [["Hf", "1a", 0, 0, 0], ["V", "1c", 0.5, 0.5, 0], ["Pd", "1b", 0, 0, 0.5], ["Pd", "1d", 0.5, 0.5, 0.5], ["Pd", "2e", 0, 0.5, 0.5], ["Pd", "2f", 0, 0.5, 0], ["Pd", "8r", 0.2524, 0.2524, 0.2447]], "relaxed_in": "r²SCAN", "starting_structure": "a calculated one from the Alexandria database"}, "values": {"filled_shells": {"Hf 5d": {"electrons_per_atom": 2.7, "centre_eV": -3.34, "lower_mark_eV": -5.1, "upper_mark_eV": -1.0}, "V 3d": {"electrons_per_atom": 3.6, "centre_eV": -1.95, "lower_mark_eV": -4.6, "upper_mark_eV": -0.2}, "Pd 4d": {"electrons_per_atom": 9.3, "centre_eV": -2.72, "lower_mark_eV": -4.7, "upper_mark_eV": -0.7}}, "states_at_the_fermi_level_per_eV_per_atom": 0.97, "mean_states_per_eV_per_atom_in_ranges_from_the_fermi_level": {"−1.5 to 0 eV": 1.47, "−0.3 to 0 eV": 1.25, "0 to 0.3 eV": 0.73, "0 to 1.5 eV": 0.45}, "shares_at_the_fermi_level_percent": {"Pd 4d": 76, "V 3d": 11, "Hf 5d": 2, "the rest": 11}, "states_at_the_fermi_level_per_eV_per_atom_of_its_element": {"Hf 5d": 0.28, "V 3d": 1.77, "Pd 4d": 0.84}}, "ground_state": {"method": "r²SCAN", "program": "our DFT code", "energy_above_hull_meV_per_atom": 29, "magnetic_order": "ferromagnetic"}, "notes_on_the_results": {"notes": ["Within 1.5 eV of the Fermi level the density of states, per eV and atom and averaged over about 0.1 eV, is highest (1.81) at the lower end of that range. Within 1.5 eV of the Fermi level it is lowest (0.28) at +1.05 eV."]}, "run_times": {"this_property": ["Our DFT code, r²SCAN single point with density of states, 2 runs (16 atoms, 1,296-point k-mesh for the density of states, spin-polarised): 74 s (245 k-points) and 84 s (700 k-points) on 16 vCPUs (AMD EPYC)."]}}